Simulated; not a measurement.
{"material": "amorphous Si₆₈Al₃₂ oxide", "nominal_atomic_percent": {"Al": 11.27, "O": 64.79, "Si": 23.94}, "how_its_cells_were_made": "The learned potential PET-MAD-S 1.6 cooled 6 melts of about 100 atoms (starting temperature 4000 to 4500 K) at 89 to 98 K/ps, with its pressure corrected to DFT's, to 45% of their starting temperature, and then to 300 K in a few ps. VASP, in r²SCAN+rVV10 without spin, then relaxed each glass's atoms and volume at 0 K. Springs kept the hot anions from pairing. So fast a quench leaves more disorder than a real glass has, and the composition may really crystallise or unmix.", "cell": "Number 6 of 6. One cell's values scatter about the glass's.", "atoms_in_the_cell": {"Al": 12, "O": 66, "Si": 24}, "structure": {"method": "A learned potential's quench, last relaxed in r²SCAN+rVV10 by our DFT code.", "cubic_cell_side_angstrom": 11.499, "positions_angstrom": {"Al": [[2.44, 1.34, 11.15], [2.96, 2.26, 2.85], [8.88, 7.96, 9.34], [10.83, 7.13, 7.26], [0.9, 0.15, 4.59], [7.32, 10.57, 8.62], [4.27, 7.36, 3.83], [5.45, 3.43, 11.06], [7.82, 3.02, 9.9], [10.19, 3.97, 7.61], [4.26, 10.64, 0.3], [8.82, 4.91, 5.65]], "O": [[3.1, 7.75, 5.06], [6.97, 10.06, 3.22], [3.75, 5.95, 3.03], [1.35, 5.02, 10.62], [1.86, 2.6, 9.92], [0.4, 7.65, 6.02], [8.92, 2.96, 11.18], [3.09, 4.76, 8.68], [5.16, 9.4, 11.03], [6.77, 4.5, 10.43], [3.98, 0.93, 6.11], [11.49, 10.34, 0.92], [8.46, 0.32, 9.15], [2.43, 0.91, 3.9], [2.3, 3.74, 3.37], [4.78, 8.69, 2.8], [8.54, 6.31, 9.77], [1.82, 1.51, 7.57], [1.29, 6.1, 4.09], [9.46, 9.52, 2.41], [5.15, 11.29, 1.79], [3.32, 3.44, 6.48], [6.55, 7.08, 11.27], [4.62, 10.76, 4.35], [4.68, 2.02, 3.21], [1.59, 5.6, 1.6], [11.02, 1.23, 8.95], [2.68, 10.23, 0.77], [9.05, 3.14, 2.27], [5.79, 2.45, 0.89], [7.48, 9.39, 0.7], [5.77, 11.26, 8.82], [11.36, 6.9, 0.04], [11.4, 10.82, 3.51], [4.15, 0.65, 10.72], [7.56, 9.96, 7.03], [7.21, 1.2, 2.56], [10.02, 8.77, 10.31], [9.71, 0.58, 1.88], [6.06, 6.71, 4.66], [10.86, 4.41, 0.79], [8.36, 5.29, 0.79], [0.01, 1.49, 5.27], [9.23, 8.05, 7.57], [2.58, 1.87, 1.22], [4.2, 1.96, 8.47], [9.47, 0.94, 6.81], [7.62, 7.62, 2.6], [1.15, 8.97, 10.5], [7.39, 9.01, 9.62], [1.38, 0.13, 10.57], [4.7, 5.68, 6.79], [9.01, 1.47, 4.28], [7.23, 4.95, 6.36], [8.58, 5.71, 4.15], [11.43, 7.15, 8.88], [9.7, 3.36, 5.94], [8.23, 8.13, 5.11], [3.84, 3.91, 10.96], [2.08, 5.81, 6.54], [6.22, 2.19, 9.88], [6.68, 7.44, 7.09], [8.97, 2.88, 8.51], [9.94, 5.58, 6.94], [0.24, 3.57, 8.15], [2.05, 10.68, 5.51]], "Si": [[7.59, 5.86, 10.98], [7.89, 8.46, 6.65], [11.41, 7.95, 10.29], [1.72, 6.94, 5.4], [8.77, 1.6, 2.69], [2.56, 4.17, 10.06], [3.31, 1.96, 7.11], [5.7, 1.48, 2.14], [1.28, 10.28, 11.45], [5.11, 1.05, 9.41], [6.14, 6.12, 6.29], [9.32, 3.95, 0.89], [10.56, 10.7, 2.18], [7.92, 9.18, 2.23], [6.57, 8.71, 11.06], [0.82, 2.16, 8.64], [0.52, 5.49, 0.44], [9.51, 1.23, 8.38], [7.66, 7.01, 4.07], [3.33, 11.49, 4.97], [2.26, 5.3, 3.04], [9.98, 1.77, 5.5], [5.36, 10.14, 3.08], [3.28, 4.94, 7.09]]}}, "density": {"method": "The volume that VASP's r²SCAN+rVV10 gave after the learned potential's quench.", "known_error": "It was 4% from the measured density (root mean square) in 45 oxide glasses and dense films.", "g_per_cm3": 2.24}, "thermal_conductivity": {"method": "Calculated by the harmonic theory of Allen and Feldman, in r²SCAN+rVV10 without spin, by our plane-wave PAW DFT code. That relaxed the cell's atoms again at its volume, to 0.003 eV/Å, and found its force constants by perturbation theory, at 500 eV and Γ. They were interpolated to 4×4×4 wavevectors, with the long-ranged forces of the Born charges. A mode's diffusivity sums its couplings to the others by the heat flux, and we gave that sum's delta function a Gaussian's standard deviation of 1.5 meV, which is four spacings of the lower half of the modes. The modes have Bose–Einstein statistics, and the structure is frozen at every temperature. Anharmonicity, the long free paths of sound waves, any electrons' heat and a film's interfaces are left out.", "known_error": "It usually reads low, and it failed its check on films. For about 55 bulk oxide glasses at room temperature, it gave a median 0.8 of the measured value, and 0.65 to 1.1 for eight in ten. About a quarter of those were measured as diffusivities, which we multiplied by our own heat capacities. For 19 oxide and nitride films the median was 0.8 too, but that range was 0.5 to 1.6, and it predicted the changes between one laboratory's films no better than assuming none. In–Zn and In–Ga–Zn oxides read 0.45 to 0.75, and no oxide of Hf or Zr could be checked. Other temperatures are nearly unchecked, and the cold values can be much lower still, as Si₃N₄'s was at 100 K.", "at_300_k_w_per_m_k": 0.852, "along_x_y_and_z_at_300_k_w_per_m_k": [1.02, 0.776, 0.761], "by_temperature_w_per_m_k": {"100 K": 0.423, "150 K": 0.587, "200 K": 0.703, "250 K": 0.788, "300 K": 0.852, "400 K": 0.941, "500 K": 0.996, "600 K": 1.03}}, "dielectric_response": {"method": "Perturbation theory in r²SCAN+rVV10 by our DFT code, on a shifted 2×2×2 mesh, with the ions' part from the harmonic modes at Γ. One soft mode can dominate that part in a cell.", "known_error": "These weren't themselves checked against measurements. In 356 oxide cells both constants were a median 2% above those of a method in VASP, whose static constant erred by about 25% against measured oxides. That one was 1.6 to 1.8 times too high for five of nine films with much La or Zr, and only 0.4 to 0.6 of the four highest measured constants, those of Nb₂O₅, SrTa₂O₆, LaLuO₃ and a bismuth borate.", "electronic_dielectric_constant": 2.19, "static_dielectric_constant": 4.24, "mean_born_charges_e": {"Al": 2.6, "O": -1.62, "Si": 3.15}}, "run_times": ["r²SCAN+rVV10 relaxation, perturbation theory with a field and Allen–Feldman sums in our DFT code (102 atoms): 536 s on 16 vCPUs (AMD EPYC)."]}